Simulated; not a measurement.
{"formula": "C22H24Cl4Cu2N6S2", "space_group": "P-1", "property": "refractive index and optical absorption", "method": {"name": "r²SCAN+rVV10 by independent particles, moved to HSE06's gap, without excitons, local fields, phonons or spin–orbit coupling", "program": "dft", "known_error": "We have no test on magnets, and in our tests on 54 other crystals with direct gaps over 1.2 eV, it missed the refractive index measured below the gap by 3% on average."}, "notes": ["The onsets share the error of HSE06's gap. In our tests on 44 magnetic insulators of 3d metals, HSE06 missed the measured gap, mostly an edge of absorption, by 0.7 eV on average, and was usually too wide.", "Coordinates of k are in the reciprocal axes of the conventional cell.", "The remaining notes are on the crystal's structure and ground state.", "r²SCAN binds monovalent Cu in halides too weakly against divalent Cu and the metal, by 0.3 to 0.5 eV for each Cu atom in our tests against measurement. So it makes the real CuCl, CuBr and CuI unstable, and halides with less Cu too stable.", "Without a U, the gap in r²SCAN+rVV10 of a compound with moments on an open d shell can be several times too narrow.", "r²SCAN+rVV10 can choose the wrong magnetic order, or give one to a crystal that really has none."], "caution": "Some of these results are doubtful; see the notes after them.", "values": {"refractive_index_at_long_wavelengths": 1.75, "electronic_permittivity": 3.06, "refractive_index_at_589_nm": 1.78, "refractive_index_at_589_nm_by_polarisation": {"at 53° from a": 1.72, "at 20° from b": 1.8, "at 25° from c": 1.83}, "birefringence_at_long_wavelengths": 0.104, "birefringence_at_589_nm": 0.107, "abbe_number": 27, "onset_of_direct_absorption_at_1_per_μm_eV": 3.28, "onset_above_band_gap_eV": 0.0, "onset_of_direct_absorption_at_10_per_μm_eV": 4.94, "direct_absorption_at_589_nm_per_μm": 0, "efficiency_of_an_ideal_solar_cell_0.5_μm_thick_by_direct_absorption_percent": 1.3}, "structure": {"cell": {"a": 7.639, "b": 7.867, "c": 11.87, "alpha": 85.9, "beta": 76.42, "gamma": 71.8}, "sites": [["N", "2i", 0.1183, 0.5, 0.2847], ["N", "2i", 0.2567, 0.8927, 0.5781], ["N", "2i", 0.3149, 0.5517, 0.0606], ["H", "2i", 0.0269, 0.293, 0.2495], ["H", "2i", 0.1317, 0.1042, 0.4137], ["H", "2i", 0.1445, 0.8271, 0.413], ["H", "2i", 0.2815, 0.2245, 0.5433], ["H", "2i", 0.2847, 0.943, 0.0359], ["H", "2i", 0.2736, 0.9301, 0.8353], ["H", "2i", 0.3197, 0.5272, 0.5021], ["H", "2i", 0.338, 0.6967, 0.8075], ["H", "2i", 0.304, 0.3062, 1.017], ["H", "2i", 0.3676, 0.7446, 0.3221], ["H", "2i", 0.444, 0.8843, 0.1302], ["H", "2i", 0.5097, 0.814, 0.7614], ["Cu", "2i", 0.0342, 0.6334, 0.1467], ["C", "2i", 0.0947, 0.3377, 0.3072], ["C", "2i", 0.153, 0.234, 0.3983], ["C", "2i", 0.1992, 0.5659, 0.3526], ["C", "2i", 0.2366, 0.3008, 0.47], ["C", "2i", 0.2193, 0.7507, 0.3334], ["C", "2i", 0.2594, 0.4684, 0.4468], ["C", "2i", 0.3046, 0.8618, 0.6646], ["C", "2i", 0.3352, 0.8468, 0.1015], ["C", "2i", 0.3608, 0.823, 0.7738], ["C", "2i", 0.3935, 0.3916, 0.0101], ["C", "2i", 0.4189, 0.6627, 0.051], ["S", "2i", 0.1269, 0.8822, 0.2174], ["Cl", "2i", 0.0261, 0.2362, 0.0226], ["Cl", "2i", 0.2723, 0.3409, 0.7675]], "relaxed_in": "r²SCAN+rVV10", "starting_structure": "a measured one from the Crystallography Open Database"}, "ground_state": {"method": "r²SCAN+rVV10", "program": "dft", "energy_above_hull_meV_per_atom": 264, "magnetic_order": "antiferromagnetic"}, "notes_on_the_results": {"notes": ["Every transition is moved up by 1.87 eV, which makes the least direct gap 3.28 eV, as in HSE06. That is also its band gap.", "The transition across r²SCAN+rVV10's least direct gap, at the zone-boundary point k = (0.5, 0, 0.5), is forbidden or nearly so: its Kane energy 2|p|²/m is under 0.01 eV. No transition at that point up to 3.0 eV higher has a mean Kane energy of 1 eV.", "Some polarisation reaches 1 per μm at 3.28 eV, and each has done so by 3.59 eV. But they don't all reach it at once until 4.12 eV.", "Up to 10 eV, the mean ε₂, smoothed by 0.1 eV, has 6 peaks, of which the lowest in energy and the most prominent are 0.43 at 4.3 eV, 1.9 at 6.1 eV, 2.7 at 6.6 eV and 3.0 at 7.2 eV.", "The shift exceeds the gap that it corrects, so the strength of the absorption near the edge is uncertain. Where that absorption is strong, the index is uncertain too, even at long wavelengths. In a magnet one shift for all transitions is crude, and those within an ion's own shell, which colour many such crystals, are missing. Local fields, which are strong in a molecule or a molecular ion, would lower the index most along its bonds, and can halve the birefringence."]}, "run_times": {"this_property": ["HSE06 single point with band energies (60 atoms, 12 k-points, bands at 6 k-points, spin-polarised): 2.5 min on 32 vCPUs (Intel Xeon).", "r²SCAN+rVV10 single point with independent-particle optics (60 atoms, 75 k-points, 263 bands, k·p interpolation between the k-points, spin-polarised): 8.9 min on 16 vCPUs (Intel Xeon).", "r²SCAN+rVV10 single point with independent-particle optics (60 atoms, 75 k-points, 1 k-point for the optics, 73 empty bands, spin-polarised): 6.0 min on 16 vCPUs (Intel Xeon).", "Together these used 5.3 vCPU-hours."]}}